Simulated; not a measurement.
{"formula": "Li3HoEr2Te6", "space_group": "C2/m", "property": "effective masses", "method": {"name": "r²SCAN+rVV10 without spin–orbit coupling or phonons, as the bare bands' conductivity masses, averaged over each edge's carriers at 300 K", "program": "Our DFT code and BoltzTraP2 26.3.1", "known_error": "We have no test with 4f electrons in the core, and in our tests against HSE06 with spin–orbit coupling, r²SCAN's mean masses were 8% off for the electrons of 12 semiconductors and 13% off for the holes of nine, which were mostly too light."}, "notes": ["A carrier's mass is the harmonic mean over directions.", "The distance to the next band is the least at one k-point, among the states within 0.1 eV of the edge.", "Spin–orbit coupling on its heavy atoms can change the masses markedly.", "Real 4f levels, which are left out, can lie within the gap, and then take the place of a band edge.", "Coordinates of k are in the reciprocal axes of the conventional cell.", "The remaining notes are on the crystal's structure and ground state.", "Ho and Er are calculated as trivalent, with their 4f electrons held in the core, so those moments and levels are left out. Their PAW files are pslibrary's, regenerated with an added f projector that was set by agreement with VASP.", "The gap in r²SCAN+rVV10 is typically 20 to 30% too narrow, by our tests.", "With spin–orbit coupling a gap in r²SCAN+rVV10 is usually too narrow, so it needn't be nearer the real one than the gap without.", "The ground state's values with spin–orbit coupling are our DFT code's without it, plus the changes that VASP finds in r²SCAN, since our DFT code can't add it with our PAW files that hold 4f electrons in the core."], "caution": "The crystal's structure or ground state is in some doubt; see the notes after the results.", "structure": {"cell": {"a": 7.427, "b": 12.864, "c": 7.424, "beta": 109.44}, "sites": [["Li", "2a", 0, 0, 0], ["Li", "4g", 0, 0.3333, 0], ["Ho", "2d", 0, 0.5, 0.5], ["Er", "4h", 0, 0.1667, 0.5], ["Te", "4i", 0.2499, 0, 0.7532], ["Te", "8j", 0.2486, 0.1671, 0.2469]], "relaxed_in": "r²SCAN+rVV10", "starting_structure": "a calculated one from the Alexandria database"}, "values": {"electron_mass_mₑ": 0.39, "electron_masses_by_direction_mₑ": {"along a": 0.35, "along b": 0.36, "normal to the ab plane": 0.49}, "electron_density_of_states_mass_mₑ": 1.1, "effective_density_of_conduction_states_at_300_K_per_cm3": 2.8e+19, "conduction_bottom_at": "zone-boundary point k = (0.5, 0.5, −0.5)", "distance_to_the_next_conduction_band_eV": 0.4, "hole_mass_mₑ": 0.58, "hole_masses_by_direction_mₑ": {"at 2° from the normal to the ab plane": 0.45, "across that direction": 0.68}, "hole_density_of_states_mass_mₑ": 2.0, "effective_density_of_valence_states_at_300_K_per_cm3": 7e+19, "valence_top_at": "Γ", "distance_to_the_next_valence_band_eV": 0.0}, "ground_state": {"method": "r²SCAN+rVV10", "program": "our DFT code", "energy_above_hull_meV_per_atom": 0, "magnetic_order_without_4f_moments": "none"}, "notes_on_the_results": {"notes": ["Two bands meet at the valence top, to within 5 meV.", "The remaining notes are on the crystal's structure and ground state.", "The ground state's band edges weren't searched for again with spin–orbit coupling, so its gap with that may be too wide."]}, "run_times": {"this_property": ["Our DFT code, r²SCAN+rVV10 single point with band energies, 6 runs (12 atoms, 3×3×3 k-mesh): from 6 s (bands at 55 k-points) to 60 s (bands at 320 k-points) on 16 vCPUs, summing to 2.6 min.", "BoltzTraP2, band interpolation and Boltzmann transport (12 atoms, 5 bands, 668 irreducible k-points): 27 s on 4 vCPUs (Intel Xeon).", "Together these used 44 vCPU-minutes."]}}